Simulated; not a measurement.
{"formula": "GaAl7O12", "space_group": "R-3", "property": "infrared spectrum", "method": {"name": "r²SCAN, from the harmonic vibrations at Γ and the Born charges", "program": "dft", "known_error": "In our tests of r²SCAN on 200 measured infrared and Raman lines of 41 crystals, half of the frequencies were within 1.6% and nine in ten within 7%, soft ones worst, but no intensity was compared with a measurement."}, "notes": ["By symmetry, the optical modes are 20Ag + 20Eg, seen in Raman spectra alone; and 19Au + 19Eu, seen in infrared spectra alone.", "The lines are at their harmonic, transverse frequencies. Stability away from Γ wasn't calculated. Intensities are areas, averaged over directions and for a mole of the formula as it's written. A relative one has the largest as 100, and is null where symmetry forbids the line. Brackets give the direction of the field that is absorbed. Only the main shares of the kinetic energy are given. A line with no motion named may still stretch bonds.", "The remaining notes are on the crystal's structure and ground state.", "The gap in r²SCAN is typically 20 to 30% too narrow, by our tests."], "values": {"infrared_active_lines": 38, "strongest_line_cm-1": 554, "its_intensity_km_per_mol": 3208, "total_intensity_km_per_mol": 16205, "highest_polar_longitudinal_frequency_cm-1": 883, "lines": [{"frequency_cm-1": 177, "symmetry": "Ag", "relative_intensity": null, "raman_active": true, "kinetic_energy": "Ga 64%, Al 20%, O 16%"}, {"frequency_cm-1": 188, "symmetry": "Eg", "relative_intensity": null, "raman_active": true, "kinetic_energy": "Ga 62%, Al 23%, O 16%"}, {"frequency_cm-1": 221, "symmetry": "Au (∥ c)", "relative_intensity": 3, "raman_active": false, "kinetic_energy": "Ga 73%, Al 16%"}, {"frequency_cm-1": 232, "symmetry": "Eg", "relative_intensity": null, "raman_active": true, "kinetic_energy": "Al 53%, O 35%"}, {"frequency_cm-1": 241, "symmetry": "Eu (⊥ c)", "relative_intensity": 2, "raman_active": false, "kinetic_energy": "Ga 65%, Al 21%"}, {"frequency_cm-1": 247, "symmetry": "Ag", "relative_intensity": null, "raman_active": true, "kinetic_energy": "Al 67%, O 17%, Ga 16%"}, {"frequency_cm-1": 258, "symmetry": "Ag", "relative_intensity": null, "raman_active": true, "kinetic_energy": "Al 62%, O 38%"}, {"frequency_cm-1": 269, "symmetry": "Eg", "relative_intensity": null, "raman_active": true, "kinetic_energy": "Al 72%, O 27%"}, {"frequency_cm-1": 291, "symmetry": "Ag", "relative_intensity": null, "raman_active": true, "kinetic_energy": "Al 86%"}, {"frequency_cm-1": 312, "symmetry": "Au (∥ c)", "relative_intensity": 0, "raman_active": false, "kinetic_energy": "Al 68%, O 30%"}, {"frequency_cm-1": 315, "symmetry": "Eu (⊥ c)", "relative_intensity": 2, "raman_active": false, "kinetic_energy": "Al 78%, O 18%"}, {"frequency_cm-1": 329, "symmetry": "Eg", "relative_intensity": null, "raman_active": true, "kinetic_energy": "Al 66%, O 26%"}, {"frequency_cm-1": 329, "symmetry": "Ag", "relative_intensity": null, "raman_active": true, "kinetic_energy": "Al 78%, O 17%"}, {"frequency_cm-1": 331, "symmetry": "Au (∥ c)", "relative_intensity": 0, "raman_active": false, "kinetic_energy": "Al 51%, O 48%"}, {"frequency_cm-1": 340, "symmetry": "Eu (⊥ c)", "relative_intensity": 0, "raman_active": false, "kinetic_energy": "Al 69%, O 29%"}, {"frequency_cm-1": 346, "symmetry": "Eu (⊥ c)", "relative_intensity": 0, "raman_active": false, "kinetic_energy": "Al 51%, O 46%"}, {"frequency_cm-1": 358, "symmetry": "Eg", "relative_intensity": null, "raman_active": true, "kinetic_energy": "O 61%, Al 39%"}, {"frequency_cm-1": 359, "symmetry": "Ag", "relative_intensity": null, "raman_active": true, "kinetic_energy": "O 76%, Al 24%"}, {"frequency_cm-1": 360, "symmetry": "Au (∥ c)", "relative_intensity": 2, "raman_active": false, "kinetic_energy": "Al 75%, O 25%"}, {"frequency_cm-1": 370, "symmetry": "Eu (⊥ c)", "relative_intensity": 1, "raman_active": false, "kinetic_energy": "Al 71%, O 29%"}, {"frequency_cm-1": 371, "symmetry": "Eg", "relative_intensity": null, "raman_active": true, "kinetic_energy": "O 94%"}, {"frequency_cm-1": 376, "symmetry": "Eu (⊥ c)", "relative_intensity": 7, "raman_active": false, "kinetic_energy": "Al 68%, O 32%"}, {"frequency_cm-1": 378, "symmetry": "Au (∥ c)", "relative_intensity": 47, "raman_active": false, "kinetic_energy": "O 54%, Al 46%"}, {"frequency_cm-1": 383, "symmetry": "Eg", "relative_intensity": null, "raman_active": true, "kinetic_energy": "O 83%, Al 16%"}, {"frequency_cm-1": 385, "symmetry": "Ag", "relative_intensity": null, "raman_active": true, "kinetic_energy": "O 66%, Al 33%"}, {"frequency_cm-1": 386, "symmetry": "Au (∥ c)", "relative_intensity": 33, "raman_active": false, "kinetic_energy": "Al 65%, O 34%"}, {"frequency_cm-1": 400, "symmetry": "Ag", "relative_intensity": null, "raman_active": true, "kinetic_energy": "Al 75%, O 23%"}, {"frequency_cm-1": 409, "symmetry": "Eg", "relative_intensity": null, "raman_active": true, "kinetic_energy": "Al 53%, O 44%"}, {"frequency_cm-1": 416, "symmetry": "Au (∥ c)", "relative_intensity": 22, "raman_active": false, "kinetic_energy": "O 51%, Al 47%"}, {"frequency_cm-1": 420, "symmetry": "Eu (⊥ c)", "relative_intensity": 50, "raman_active": false, "kinetic_energy": "O 72%, Al 27%"}, {"frequency_cm-1": 426, "symmetry": "Au (∥ c)", "relative_intensity": 0, "raman_active": false, "kinetic_energy": "O 92%"}, {"frequency_cm-1": 434, "symmetry": "Eg", "relative_intensity": null, "raman_active": true, "kinetic_energy": "O 57%, Al 41%"}, {"frequency_cm-1": 434, "symmetry": "Eu (⊥ c)", "relative_intensity": 11, "raman_active": false, "kinetic_energy": "O 53%, Al 47%"}, {"frequency_cm-1": 439, "symmetry": "Eu (⊥ c)", "relative_intensity": 39, "raman_active": false, "kinetic_energy": "O 70%, Al 30%"}, {"frequency_cm-1": 440, "symmetry": "Eg", "relative_intensity": null, "raman_active": true, "kinetic_energy": "O 57%, Al 43%"}, {"frequency_cm-1": 444, "symmetry": "Ag", "relative_intensity": null, "raman_active": true, "kinetic_energy": "O 58%, Al 41%"}, {"frequency_cm-1": 465, "symmetry": "Ag", "relative_intensity": null, "raman_active": true, "kinetic_energy": "O 62%, Al 35%"}, {"frequency_cm-1": 465, "symmetry": "Eg", "relative_intensity": null, "raman_active": true, "kinetic_energy": "O 62%, Al 37%"}, {"frequency_cm-1": 474, "symmetry": "Au (∥ c)", "relative_intensity": 0, "raman_active": false, "kinetic_energy": "O 99%", "motion": "stretches Al–O"}, {"frequency_cm-1": 476, "symmetry": "Eu (⊥ c)", "relative_intensity": 1, "raman_active": false, "kinetic_energy": "O 99%"}, {"frequency_cm-1": 486, "symmetry": "Eu (⊥ c)", "relative_intensity": 2, "raman_active": false, "kinetic_energy": "O 77%, Al 23%"}, {"frequency_cm-1": 495, "symmetry": "Au (∥ c)", "relative_intensity": 0, "raman_active": false, "kinetic_energy": "O 74%, Al 26%"}, {"frequency_cm-1": 513, "symmetry": "Ag", "relative_intensity": null, "raman_active": true, "kinetic_energy": "Al 53%, O 44%", "motion": "stretches Al–O"}, {"frequency_cm-1": 527, "symmetry": "Eg", "relative_intensity": null, "raman_active": true, "kinetic_energy": "Al 49%, O 49%", "motion": "stretches Al–O"}, {"frequency_cm-1": 529, "symmetry": "Ag", "relative_intensity": null, "raman_active": true, "kinetic_energy": "O 97%"}, {"frequency_cm-1": 537, "symmetry": "Ag", "relative_intensity": null, "raman_active": true, "kinetic_energy": "O 88%", "motion": "stretches Al–O"}, {"frequency_cm-1": 545, "symmetry": "Eg", "relative_intensity": null, "raman_active": true, "kinetic_energy": "O 75%, Al 25%", "motion": "stretches Al–O"}, {"frequency_cm-1": 552, "symmetry": "Eu (⊥ c)", "relative_intensity": 74, "raman_active": false, "kinetic_energy": "O 82%, Al 15%", "motion": "stretches Al–O"}, {"frequency_cm-1": 554, "symmetry": "Eu (⊥ c)", "relative_intensity": 100, "raman_active": false, "kinetic_energy": "O 75%, Al 24%", "motion": "stretches Al–O"}, {"frequency_cm-1": 559, "symmetry": "Eg", "relative_intensity": null, "raman_active": true, "kinetic_energy": "Al 68%, O 30%"}, {"frequency_cm-1": 561, "symmetry": "Au (∥ c)", "relative_intensity": 0, "raman_active": false, "kinetic_energy": "O 86%", "motion": "stretches Al–O"}, {"frequency_cm-1": 572, "symmetry": "Au (∥ c)", "relative_intensity": 36, "raman_active": false, "kinetic_energy": "O 74%, Al 25%", "motion": "stretches Al–O"}, {"frequency_cm-1": 582, "symmetry": "Au (∥ c)", "relative_intensity": 15, "raman_active": false, "kinetic_energy": "Al 73%, O 25%", "motion": "stretches Al–O"}, {"frequency_cm-1": 592, "symmetry": "Eu (⊥ c)", "relative_intensity": 31, "raman_active": false, "kinetic_energy": "Al 65%, O 32%", "motion": "stretches Al–O"}, {"frequency_cm-1": 604, "symmetry": "Au (∥ c)", "relative_intensity": 5, "raman_active": false, "kinetic_energy": "Al 64%, O 36%", "motion": "stretches Al–O"}, {"frequency_cm-1": 605, "symmetry": "Ag", "relative_intensity": null, "raman_active": true, "kinetic_energy": "O 87%", "motion": "stretches Al–O"}, {"frequency_cm-1": 614, "symmetry": "Eg", "relative_intensity": null, "raman_active": true, "kinetic_energy": "O 76%, Al 23%", "motion": "stretches Al–O"}, {"frequency_cm-1": 620, "symmetry": "Eg", "relative_intensity": null, "raman_active": true, "kinetic_energy": "O 82%, Al 17%", "motion": "stretches Al–O"}, {"frequency_cm-1": 626, "symmetry": "Eu (⊥ c)", "relative_intensity": 14, "raman_active": false, "kinetic_energy": "O 94%"}, {"frequency_cm-1": 628, "symmetry": "Ag", "relative_intensity": null, "raman_active": true, "kinetic_energy": "O 77%, Al 23%", "motion": "stretches Al–O"}, {"frequency_cm-1": 635, "symmetry": "Ag", "relative_intensity": null, "raman_active": true, "kinetic_energy": "O 97%", "motion": "stretches Al–O"}, {"frequency_cm-1": 653, "symmetry": "Eu (⊥ c)", "relative_intensity": 0, "raman_active": false, "kinetic_energy": "O 89%", "motion": "stretches Al–O"}, {"frequency_cm-1": 653, "symmetry": "Eg", "relative_intensity": null, "raman_active": true, "kinetic_energy": "O 82%, Al 17%"}, {"frequency_cm-1": 653, "symmetry": "Au (∥ c)", "relative_intensity": 0, "raman_active": false, "kinetic_energy": "O 87%", "motion": "stretches Al–O"}, {"frequency_cm-1": 656, "symmetry": "Ag", "relative_intensity": null, "raman_active": true, "kinetic_energy": "O 76%, Al 24%"}, {"frequency_cm-1": 686, "symmetry": "Au (∥ c)", "relative_intensity": 0, "raman_active": false, "kinetic_energy": "O 85%"}, {"frequency_cm-1": 696, "symmetry": "Eu (⊥ c)", "relative_intensity": 1, "raman_active": false, "kinetic_energy": "O 74%, Al 25%", "motion": "stretches Al–O"}, {"frequency_cm-1": 704, "symmetry": "Au (∥ c)", "relative_intensity": 0, "raman_active": false, "kinetic_energy": "O 70%, Al 29%"}, {"frequency_cm-1": 741, "symmetry": "Eg", "relative_intensity": null, "raman_active": true, "kinetic_energy": "O 89%", "motion": "stretches Al–O"}, {"frequency_cm-1": 746, "symmetry": "Eu (⊥ c)", "relative_intensity": 0, "raman_active": false, "kinetic_energy": "O 97%", "motion": "stretches Al–O"}, {"frequency_cm-1": 746, "symmetry": "Eg", "relative_intensity": null, "raman_active": true, "kinetic_energy": "O 77%, Al 21%", "motion": "stretches Al–O"}, {"frequency_cm-1": 746, "symmetry": "Au (∥ c)", "relative_intensity": 0, "raman_active": false, "kinetic_energy": "O 97%", "motion": "stretches Al–O"}, {"frequency_cm-1": 747, "symmetry": "Ag", "relative_intensity": null, "raman_active": true, "kinetic_energy": "O 82%, Al 17%", "motion": "stretches Al–O"}, {"frequency_cm-1": 752, "symmetry": "Ag", "relative_intensity": null, "raman_active": true, "kinetic_energy": "O 92%", "motion": "stretches Al–O"}, {"frequency_cm-1": 758, "symmetry": "Ag", "relative_intensity": null, "raman_active": true, "kinetic_energy": "O 76%, Al 24%"}, {"frequency_cm-1": 764, "symmetry": "Eg", "relative_intensity": null, "raman_active": true, "kinetic_energy": "O 79%, Al 21%"}, {"frequency_cm-1": 801, "symmetry": "Eu (⊥ c)", "relative_intensity": 0, "raman_active": false, "kinetic_energy": "O 77%, Al 22%", "motion": "stretches Al–O"}, {"frequency_cm-1": 802, "symmetry": "Au (∥ c)", "relative_intensity": 0, "raman_active": false, "kinetic_energy": "O 78%, Al 21%", "motion": "stretches Al–O"}]}, "structure": {"cell": {"a": 9.575, "c": 13.056}, "sites": [["Ga", "6c", 0, 0, 0.1435], ["Al", "6c", 0, 0, 0.3511], ["Al", "18f", 0.0017, 0.5011, 0.1475], ["Al", "18f", 0.0024, 0.5004, 0.3514], ["O", "18f", 0.0005, 0.347, 0.7513], ["O", "18f", 0.0025, 0.1565, 0.2523], ["O", "18f", 0.0138, 0.179, 0.5833], ["O", "18f", 0.0139, 0.8276, 0.0815]], "relaxed_in": "r²SCAN", "starting_structure": "an ordered model of a disordered alloy, made by putting other elements into a structure from the Materials Project or the Crystallography Open Database and relaxing it with the learned potential PET-OMat"}, "ground_state": {"method": "r²SCAN", "program": "dft", "energy_above_hull_meV_per_atom": 8, "magnetic_order": "none"}, "notes_on_the_results": {"notes": ["The Born charges, as means over directions and each element's atoms, are 3.10 for Ga, 2.99 for Al and −2.00 for O."]}, "run_times": {"this_property": ["r²SCAN DFPT Γ-point phonons, permittivity and Born charges with their ground state (40 atoms, 32 k-points, 32-point k-mesh for the density and further k-points of its own for the field's response): 69 s on 16 vCPUs (AMD EPYC)."]}}